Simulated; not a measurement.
{"series": "A molecule breaks one of a surface atom's bonds (the proton's relay: none; the surface: Ge(100)-(2×1), with one H on each dimer atom; the site: 1; the bond: to *GeH (a dimer bond); the atom's end groups: H; the atom's bonds to the solid: 3)", "what_changes": "the etchant", "about": "These values are gathered from the members' own records, and the series may have further members that aren't given here. A pair of members is compared in the methods that have both. The methods disagree on it if two put it in opposite orders, each by more than any stated margin, and it's otherwise too close to tell if one is within that margin. Signs are counted likewise. A percentage is null where the mean size is within the margin. Agreement between methods doesn't show that they're right.", "quantities": [{"quantity": "the barrier from the lowest earlier minimum on the surface to the saddle, in eV", "methods_and_checks": [{"for": ["Br₂"], "about": "Plane-wave PAW DFT on slabs in VASP 6.6.1, with no zero-point terms. A learned potential proposed the structures, r²SCAN+rVV10 converged them, and any other method is a single point on those. Where 17 saddles from the same search were set against experiments, mostly for small molecules on silicon and metals, r²SCAN+rVV10's energy from the gas was off by 0.38 eV on average (70% of their mean size), and too low in 16. Against seven measured activation energies of eliminations from silanes, halodisilanes and germanes in the gas, r²SCAN+rVV10 with zero-point terms was off by 0.18 eV on average (8%), and missed our mark on the changes between like reactions (0.28 eV off, or about 100% of their mean size). On those molecules ωB97M-V (7%) and CCSD(T) (5%) met our marks. The highest step of one atom's removal didn't predict the measured activation energies of eight whole etches of Si and SiO₂, and missed our mark. Three of those, all by halogens or their atoms, had a stage for which no path to a stable product was found, and the other five were off by 0.8 eV on average (about 80%). These checks, and any counts of repeated searches, are from calculations in our DFT code, another code. The quickest 26 of 28 steps that were searched afresh in both codes had the same sort of outcome, though in one a search found only a part of the path. Their r²SCAN+rVV10 barriers and other energies differed by a mean 0.018 eV (under 2%), and by at most 0.05 eV but for two reaction energies (0.13 and 0.28 eV), whose searches probably found different products. The other 2 weren't compared. RPBE has no dispersion term, so can put a state that dispersion binds, as it does a large adsorbed molecule, far too high. The methods' agreement is therefore also counted without it."}, {"for": ["HBr", "HCl", "HF", "H₂", "H₂O", "NH₃"], "about": "Plane-wave PAW DFT on slabs in VASP 6.6.1, with no zero-point terms. A learned potential proposed the structures, r²SCAN+rVV10 converged them, and any other method is a single point on those. Where 17 saddles from the same search were set against experiments, mostly for small molecules on silicon and metals, r²SCAN+rVV10's energy from the gas was off by 0.38 eV on average (70% of their mean size), and too low in 16. Against seven measured activation energies of eliminations from silanes, halodisilanes and germanes in the gas, r²SCAN+rVV10 with zero-point terms was off by 0.18 eV on average (8%), and missed our mark on the changes between like reactions (0.28 eV off, or about 100% of their mean size). On those molecules ωB97M-V (7%) and CCSD(T) (5%) met our marks. The highest step of one atom's removal didn't predict the measured activation energies of eight whole etches of Si and SiO₂, and missed our mark. Three of those, all by halogens or their atoms, had a stage for which no path to a stable product was found, and the other five were off by 0.8 eV on average (about 80%). These checks, and any counts of repeated searches, are from calculations in our DFT code, another code. The quickest 26 of 28 steps that were searched afresh in both codes had the same sort of outcome, though in one a search found only a part of the path. Their r²SCAN+rVV10 barriers and other energies differed by a mean 0.018 eV (under 2%), and by at most 0.05 eV but for two reaction energies (0.13 and 0.28 eV), whose searches probably found different products. The other 2 weren't compared. RPBE has no dispersion term, so can put a state that dispersion binds, as it does a large adsorbed molecule, far too high. The methods' agreement is therefore also counted without it. A value “on a cluster” is a hybrid's on the slab, corrected to the named method on a cluster that is cut from it, and so isn't independent of that hybrid's."}], "members": [{"member": "Br₂", "note": "No path was found. A search for the etchant's first reaction there has a record of its own."}, {"member": "HBr", "note": "Its own record lists a doubt.", "r²SCAN+rVV10": 1.2, "HSE06-D3(BJ)": 1.32, "rev-vdW-DF2": 1.1, "RPBE": 1.22}, {"member": "HCl", "note": "Its own record lists a doubt.", "r²SCAN+rVV10": 1.4, "HSE06-D3(BJ)": 1.55, "rev-vdW-DF2": 1.28, "RPBE": 1.44, "ωB97M-V on a cluster": 1.67}, {"member": "HF", "r²SCAN+rVV10": 1.44, "HSE06-D3(BJ)": 1.5, "rev-vdW-DF2": 1.28, "RPBE": 1.31, "ωB97M-V on a cluster": 1.59}, {"member": "H₂", "r²SCAN+rVV10": 2.12, "HSE06-D3(BJ)": 2.07, "rev-vdW-DF2": 1.83, "RPBE": 2.02, "ωB97M-V on a cluster": 2.05}, {"member": "H₂O", "r²SCAN+rVV10": 1.37, "HSE06-D3(BJ)": 1.41, "rev-vdW-DF2": 1.21, "RPBE": 1.25, "ωB97M-V on a cluster": 1.49}, {"member": "NH₃", "r²SCAN+rVV10": 1.08, "HSE06-D3(BJ)": 1.11, "rev-vdW-DF2": 0.94, "RPBE": 0.99}], "agreement": {"margin": 0.03, "all methods but RPBE and ωB97M-V on a cluster": {"on_each_member's_sign": {"agree": 6, "disagree": 0}, "on_each_pair's_order": {"agree": 13, "disagree": 1, "too_close_to_tell": 1}}, "all methods": {"on_each_member's_sign": {"agree": 6, "disagree": 0}, "on_each_pair's_order": {"agree": 12, "disagree": 1, "too_close_to_tell": 2}}, "HSE06-D3(BJ) against r²SCAN+rVV10": {"on_each_member's_sign": {"agree": 6, "disagree": 0}, "on_each_pair's_order": {"agree": 13, "disagree": 1, "too_close_to_tell": 1}, "mean_difference": 0.0583, "mean_absolute_difference_as_percent_of_the_mean_size": 5.2, "mean_absolute_difference_in_changes_between_members_as_percent_of_their_mean_size": 21.7}, "rev-vdW-DF2 against r²SCAN+rVV10": {"on_each_member's_sign": {"agree": 6, "disagree": 0}, "on_each_pair's_order": {"agree": 13, "disagree": 0, "too_close_to_tell": 2}, "mean_difference": -0.162, "mean_absolute_difference_as_percent_of_the_mean_size": 11.3, "mean_absolute_difference_in_changes_between_members_as_percent_of_their_mean_size": 18.3}, "RPBE against r²SCAN+rVV10": {"on_each_member's_sign": {"agree": 6, "disagree": 0}, "on_each_pair's_order": {"agree": 12, "disagree": 1, "too_close_to_tell": 2}, "mean_difference": -0.0633, "mean_absolute_difference_as_percent_of_the_mean_size": 5.8, "mean_absolute_difference_in_changes_between_members_as_percent_of_their_mean_size": 21.5}, "ωB97M-V on a cluster against r²SCAN+rVV10": {"on_each_member's_sign": {"agree": 4, "disagree": 0}, "on_each_pair's_order": {"agree": 4, "disagree": 1, "too_close_to_tell": 1}, "mean_difference": 0.117, "mean_absolute_difference_as_percent_of_the_mean_size": 9.6, "mean_absolute_difference_in_changes_between_members_as_percent_of_their_mean_size": 45.9}}}, {"quantity": "the largest rise on the whole way from the reactants to the products, any desorption included, in eV", "methods_and_checks": [{"for": ["Br₂"], "about": "Plane-wave PAW DFT on slabs in VASP 6.6.1, with no zero-point terms. A learned potential proposed the structures, r²SCAN+rVV10 converged them, and any other method is a single point on those. Where 17 saddles from the same search were set against experiments, mostly for small molecules on silicon and metals, r²SCAN+rVV10's energy from the gas was off by 0.38 eV on average (70% of their mean size), and too low in 16. Against seven measured activation energies of eliminations from silanes, halodisilanes and germanes in the gas, r²SCAN+rVV10 with zero-point terms was off by 0.18 eV on average (8%), and missed our mark on the changes between like reactions (0.28 eV off, or about 100% of their mean size). On those molecules ωB97M-V (7%) and CCSD(T) (5%) met our marks. The highest step of one atom's removal didn't predict the measured activation energies of eight whole etches of Si and SiO₂, and missed our mark. Three of those, all by halogens or their atoms, had a stage for which no path to a stable product was found, and the other five were off by 0.8 eV on average (about 80%). These checks, and any counts of repeated searches, are from calculations in our DFT code, another code. The quickest 26 of 28 steps that were searched afresh in both codes had the same sort of outcome, though in one a search found only a part of the path. Their r²SCAN+rVV10 barriers and other energies differed by a mean 0.018 eV (under 2%), and by at most 0.05 eV but for two reaction energies (0.13 and 0.28 eV), whose searches probably found different products. The other 2 weren't compared. RPBE has no dispersion term, so can put a state that dispersion binds, as it does a large adsorbed molecule, far too high. The methods' agreement is therefore also counted without it."}, {"for": ["HBr", "HCl", "HF", "H₂", "H₂O", "NH₃"], "about": "Plane-wave PAW DFT on slabs in VASP 6.6.1, with no zero-point terms. A learned potential proposed the structures, r²SCAN+rVV10 converged them, and any other method is a single point on those. Where 17 saddles from the same search were set against experiments, mostly for small molecules on silicon and metals, r²SCAN+rVV10's energy from the gas was off by 0.38 eV on average (70% of their mean size), and too low in 16. Against seven measured activation energies of eliminations from silanes, halodisilanes and germanes in the gas, r²SCAN+rVV10 with zero-point terms was off by 0.18 eV on average (8%), and missed our mark on the changes between like reactions (0.28 eV off, or about 100% of their mean size). On those molecules ωB97M-V (7%) and CCSD(T) (5%) met our marks. The highest step of one atom's removal didn't predict the measured activation energies of eight whole etches of Si and SiO₂, and missed our mark. Three of those, all by halogens or their atoms, had a stage for which no path to a stable product was found, and the other five were off by 0.8 eV on average (about 80%). These checks, and any counts of repeated searches, are from calculations in our DFT code, another code. The quickest 26 of 28 steps that were searched afresh in both codes had the same sort of outcome, though in one a search found only a part of the path. Their r²SCAN+rVV10 barriers and other energies differed by a mean 0.018 eV (under 2%), and by at most 0.05 eV but for two reaction energies (0.13 and 0.28 eV), whose searches probably found different products. The other 2 weren't compared. RPBE has no dispersion term, so can put a state that dispersion binds, as it does a large adsorbed molecule, far too high. The methods' agreement is therefore also counted without it. A value “on a cluster” is a hybrid's on the slab, corrected to the named method on a cluster that is cut from it, and so isn't independent of that hybrid's."}], "members": [{"member": "Br₂", "note": "No path was found. A search for the etchant's first reaction there has a record of its own."}, {"member": "HBr", "note": "Its own record lists a doubt.", "r²SCAN+rVV10": 1.2, "HSE06-D3(BJ)": 1.32, "rev-vdW-DF2": 1.1, "RPBE": 1.39}, {"member": "HCl", "note": "Its own record lists a doubt.", "r²SCAN+rVV10": 1.4, "HSE06-D3(BJ)": 1.55, "rev-vdW-DF2": 1.28, "RPBE": 1.59, "ωB97M-V on a cluster": 1.67}, {"member": "HF", "r²SCAN+rVV10": 1.44, "HSE06-D3(BJ)": 1.5, "rev-vdW-DF2": 1.28, "RPBE": 1.31, "ωB97M-V on a cluster": 1.59}, {"member": "H₂", "r²SCAN+rVV10": 2.12, "HSE06-D3(BJ)": 2.07, "rev-vdW-DF2": 1.83, "RPBE": 2.02, "ωB97M-V on a cluster": 2.05}, {"member": "H₂O", "r²SCAN+rVV10": 1.37, "HSE06-D3(BJ)": 1.41, "rev-vdW-DF2": 1.21, "RPBE": 1.34, "ωB97M-V on a cluster": 1.49}, {"member": "NH₃", "r²SCAN+rVV10": 1.08, "HSE06-D3(BJ)": 1.11, "rev-vdW-DF2": 0.94, "RPBE": 1.11}], "agreement": {"margin": 0.03, "all methods but RPBE and ωB97M-V on a cluster": {"on_each_member's_sign": {"agree": 6, "disagree": 0}, "on_each_pair's_order": {"agree": 13, "disagree": 1, "too_close_to_tell": 1}}, "all methods": {"on_each_member's_sign": {"agree": 6, "disagree": 0}, "on_each_pair's_order": {"agree": 10, "disagree": 3, "too_close_to_tell": 2}}, "HSE06-D3(BJ) against r²SCAN+rVV10": {"on_each_member's_sign": {"agree": 6, "disagree": 0}, "on_each_pair's_order": {"agree": 13, "disagree": 1, "too_close_to_tell": 1}, "mean_difference": 0.0583, "mean_absolute_difference_as_percent_of_the_mean_size": 5.2, "mean_absolute_difference_in_changes_between_members_as_percent_of_their_mean_size": 21.7}, "rev-vdW-DF2 against r²SCAN+rVV10": {"on_each_member's_sign": {"agree": 6, "disagree": 0}, "on_each_pair's_order": {"agree": 13, "disagree": 0, "too_close_to_tell": 2}, "mean_difference": -0.162, "mean_absolute_difference_as_percent_of_the_mean_size": 11.3, "mean_absolute_difference_in_changes_between_members_as_percent_of_their_mean_size": 18.3}, "RPBE against r²SCAN+rVV10": {"on_each_member's_sign": {"agree": 6, "disagree": 0}, "on_each_pair's_order": {"agree": 10, "disagree": 3, "too_close_to_tell": 2}, "mean_difference": 0.025, "mean_absolute_difference_as_percent_of_the_mean_size": 7.8, "mean_absolute_difference_in_changes_between_members_as_percent_of_their_mean_size": 42.5}, "ωB97M-V on a cluster against r²SCAN+rVV10": {"on_each_member's_sign": {"agree": 4, "disagree": 0}, "on_each_pair's_order": {"agree": 4, "disagree": 1, "too_close_to_tell": 1}, "mean_difference": 0.117, "mean_absolute_difference_as_percent_of_the_mean_size": 9.6, "mean_absolute_difference_in_changes_between_members_as_percent_of_their_mean_size": 45.9}}}, {"quantity": "the saddle's energy from the gas, in eV", "methods_and_checks": [{"for": ["Br₂"], "about": "Plane-wave PAW DFT on slabs in VASP 6.6.1, with no zero-point terms. A learned potential proposed the structures, r²SCAN+rVV10 converged them, and any other method is a single point on those. Where 17 saddles from the same search were set against experiments, mostly for small molecules on silicon and metals, r²SCAN+rVV10's energy from the gas was off by 0.38 eV on average (70% of their mean size), and too low in 16. Against seven measured activation energies of eliminations from silanes, halodisilanes and germanes in the gas, r²SCAN+rVV10 with zero-point terms was off by 0.18 eV on average (8%), and missed our mark on the changes between like reactions (0.28 eV off, or about 100% of their mean size). On those molecules ωB97M-V (7%) and CCSD(T) (5%) met our marks. The highest step of one atom's removal didn't predict the measured activation energies of eight whole etches of Si and SiO₂, and missed our mark. Three of those, all by halogens or their atoms, had a stage for which no path to a stable product was found, and the other five were off by 0.8 eV on average (about 80%). These checks, and any counts of repeated searches, are from calculations in our DFT code, another code. The quickest 26 of 28 steps that were searched afresh in both codes had the same sort of outcome, though in one a search found only a part of the path. Their r²SCAN+rVV10 barriers and other energies differed by a mean 0.018 eV (under 2%), and by at most 0.05 eV but for two reaction energies (0.13 and 0.28 eV), whose searches probably found different products. The other 2 weren't compared. RPBE has no dispersion term, so can put a state that dispersion binds, as it does a large adsorbed molecule, far too high. The methods' agreement is therefore also counted without it."}, {"for": ["HBr", "HCl", "HF", "H₂", "H₂O", "NH₃"], "about": "Plane-wave PAW DFT on slabs in VASP 6.6.1, with no zero-point terms. A learned potential proposed the structures, r²SCAN+rVV10 converged them, and any other method is a single point on those. Where 17 saddles from the same search were set against experiments, mostly for small molecules on silicon and metals, r²SCAN+rVV10's energy from the gas was off by 0.38 eV on average (70% of their mean size), and too low in 16. Against seven measured activation energies of eliminations from silanes, halodisilanes and germanes in the gas, r²SCAN+rVV10 with zero-point terms was off by 0.18 eV on average (8%), and missed our mark on the changes between like reactions (0.28 eV off, or about 100% of their mean size). On those molecules ωB97M-V (7%) and CCSD(T) (5%) met our marks. The highest step of one atom's removal didn't predict the measured activation energies of eight whole etches of Si and SiO₂, and missed our mark. Three of those, all by halogens or their atoms, had a stage for which no path to a stable product was found, and the other five were off by 0.8 eV on average (about 80%). These checks, and any counts of repeated searches, are from calculations in our DFT code, another code. The quickest 26 of 28 steps that were searched afresh in both codes had the same sort of outcome, though in one a search found only a part of the path. Their r²SCAN+rVV10 barriers and other energies differed by a mean 0.018 eV (under 2%), and by at most 0.05 eV but for two reaction energies (0.13 and 0.28 eV), whose searches probably found different products. The other 2 weren't compared. RPBE has no dispersion term, so can put a state that dispersion binds, as it does a large adsorbed molecule, far too high. The methods' agreement is therefore also counted without it. A value “on a cluster” is a hybrid's on the slab, corrected to the named method on a cluster that is cut from it, and so isn't independent of that hybrid's."}], "members": [{"member": "Br₂", "note": "No path was found. A search for the etchant's first reaction there has a record of its own."}, {"member": "HBr", "note": "Its own record lists a doubt.", "r²SCAN+rVV10": 0.99, "HSE06-D3(BJ)": 1.03, "rev-vdW-DF2": 0.88, "RPBE": 1.39, "ωB97M-V on a cluster": 1.23}, {"member": "HCl", "note": "Its own record lists a doubt.", "r²SCAN+rVV10": 1.2, "HSE06-D3(BJ)": 1.29, "rev-vdW-DF2": 1.08, "RPBE": 1.59, "ωB97M-V on a cluster": 1.46}, {"member": "HF", "r²SCAN+rVV10": 1.2, "HSE06-D3(BJ)": 1.3, "rev-vdW-DF2": 1.07, "RPBE": 1.33, "ωB97M-V on a cluster": 1.38}, {"member": "H₂", "r²SCAN+rVV10": 2.11, "HSE06-D3(BJ)": 2.03, "rev-vdW-DF2": 1.81, "RPBE": 2.02, "ωB97M-V on a cluster": 2.03}, {"member": "H₂O", "r²SCAN+rVV10": 1.11, "HSE06-D3(BJ)": 1.17, "rev-vdW-DF2": 0.98, "RPBE": 1.34, "ωB97M-V on a cluster": 1.26}, {"member": "NH₃", "r²SCAN+rVV10": 0.81, "HSE06-D3(BJ)": 0.84, "rev-vdW-DF2": 0.68, "RPBE": 1.11, "ωB97M-V on a cluster": 0.95}], "agreement": {"margin": 0.03, "all methods but RPBE and ωB97M-V on a cluster": {"on_each_member's_sign": {"agree": 6, "disagree": 0}, "on_each_pair's_order": {"agree": 14, "disagree": 0, "too_close_to_tell": 1}}, "all methods": {"on_each_member's_sign": {"agree": 6, "disagree": 0}, "on_each_pair's_order": {"agree": 11, "disagree": 2, "too_close_to_tell": 2}}, "HSE06-D3(BJ) against r²SCAN+rVV10": {"on_each_member's_sign": {"agree": 6, "disagree": 0}, "on_each_pair's_order": {"agree": 14, "disagree": 0, "too_close_to_tell": 1}, "mean_difference": 0.04, "mean_absolute_difference_as_percent_of_the_mean_size": 5.4, "mean_absolute_difference_in_changes_between_members_as_percent_of_their_mean_size": 15.2}, "rev-vdW-DF2 against r²SCAN+rVV10": {"on_each_member's_sign": {"agree": 6, "disagree": 0}, "on_each_pair's_order": {"agree": 14, "disagree": 0, "too_close_to_tell": 1}, "mean_difference": -0.153, "mean_absolute_difference_as_percent_of_the_mean_size": 12.4, "mean_absolute_difference_in_changes_between_members_as_percent_of_their_mean_size": 13.6}, "RPBE against r²SCAN+rVV10": {"on_each_member's_sign": {"agree": 6, "disagree": 0}, "on_each_pair's_order": {"agree": 11, "disagree": 2, "too_close_to_tell": 2}, "mean_difference": 0.227, "mean_absolute_difference_as_percent_of_the_mean_size": 20.8, "mean_absolute_difference_in_changes_between_members_as_percent_of_their_mean_size": 45.7}, "ωB97M-V on a cluster against r²SCAN+rVV10": {"on_each_member's_sign": {"agree": 6, "disagree": 0}, "on_each_pair's_order": {"agree": 13, "disagree": 0, "too_close_to_tell": 2}, "mean_difference": 0.148, "mean_absolute_difference_as_percent_of_the_mean_size": 14.2, "mean_absolute_difference_in_changes_between_members_as_percent_of_their_mean_size": 28.1}}}, {"quantity": "the adsorption energy, in eV", "methods_and_checks": [{"for": ["Br₂"], "about": "Plane-wave PAW DFT on slabs in VASP 6.6.1, with no zero-point terms. A learned potential proposed the structures, r²SCAN+rVV10 converged them, and any other method is a single point on those. Where 17 saddles from the same search were set against experiments, mostly for small molecules on silicon and metals, r²SCAN+rVV10's energy from the gas was off by 0.38 eV on average (70% of their mean size), and too low in 16. Against seven measured activation energies of eliminations from silanes, halodisilanes and germanes in the gas, r²SCAN+rVV10 with zero-point terms was off by 0.18 eV on average (8%), and missed our mark on the changes between like reactions (0.28 eV off, or about 100% of their mean size). On those molecules ωB97M-V (7%) and CCSD(T) (5%) met our marks. The highest step of one atom's removal didn't predict the measured activation energies of eight whole etches of Si and SiO₂, and missed our mark. Three of those, all by halogens or their atoms, had a stage for which no path to a stable product was found, and the other five were off by 0.8 eV on average (about 80%). These checks, and any counts of repeated searches, are from calculations in our DFT code, another code. The quickest 26 of 28 steps that were searched afresh in both codes had the same sort of outcome, though in one a search found only a part of the path. Their r²SCAN+rVV10 barriers and other energies differed by a mean 0.018 eV (under 2%), and by at most 0.05 eV but for two reaction energies (0.13 and 0.28 eV), whose searches probably found different products. The other 2 weren't compared. RPBE has no dispersion term, so can put a state that dispersion binds, as it does a large adsorbed molecule, far too high. The methods' agreement is therefore also counted without it."}, {"for": ["HBr", "HCl", "HF", "H₂", "H₂O", "NH₃"], "about": "Plane-wave PAW DFT on slabs in VASP 6.6.1, with no zero-point terms. A learned potential proposed the structures, r²SCAN+rVV10 converged them, and any other method is a single point on those. Where 17 saddles from the same search were set against experiments, mostly for small molecules on silicon and metals, r²SCAN+rVV10's energy from the gas was off by 0.38 eV on average (70% of their mean size), and too low in 16. Against seven measured activation energies of eliminations from silanes, halodisilanes and germanes in the gas, r²SCAN+rVV10 with zero-point terms was off by 0.18 eV on average (8%), and missed our mark on the changes between like reactions (0.28 eV off, or about 100% of their mean size). On those molecules ωB97M-V (7%) and CCSD(T) (5%) met our marks. The highest step of one atom's removal didn't predict the measured activation energies of eight whole etches of Si and SiO₂, and missed our mark. Three of those, all by halogens or their atoms, had a stage for which no path to a stable product was found, and the other five were off by 0.8 eV on average (about 80%). These checks, and any counts of repeated searches, are from calculations in our DFT code, another code. The quickest 26 of 28 steps that were searched afresh in both codes had the same sort of outcome, though in one a search found only a part of the path. Their r²SCAN+rVV10 barriers and other energies differed by a mean 0.018 eV (under 2%), and by at most 0.05 eV but for two reaction energies (0.13 and 0.28 eV), whose searches probably found different products. The other 2 weren't compared. RPBE has no dispersion term, so can put a state that dispersion binds, as it does a large adsorbed molecule, far too high. The methods' agreement is therefore also counted without it. A value “on a cluster” is a hybrid's on the slab, corrected to the named method on a cluster that is cut from it, and so isn't independent of that hybrid's."}], "members": [{"member": "Br₂", "note": "Its own record lists a doubt. A search for the etchant's first reaction there has a record of its own.", "r²SCAN+rVV10": -0.37, "HSE06-D3(BJ)": -0.39, "rev-vdW-DF2": -0.42, "RPBE": -0.01}, {"member": "HBr", "note": "Its own record lists a doubt.", "r²SCAN+rVV10": -0.21, "HSE06-D3(BJ)": -0.29, "rev-vdW-DF2": -0.22, "RPBE": 0.17}, {"member": "HCl", "note": "Its own record lists a doubt.", "r²SCAN+rVV10": -0.2, "HSE06-D3(BJ)": -0.25, "rev-vdW-DF2": -0.2, "RPBE": 0.15, "ωB97M-V on a cluster": -0.21}, {"member": "HF", "r²SCAN+rVV10": -0.24, "HSE06-D3(BJ)": -0.2, "rev-vdW-DF2": -0.21, "RPBE": 0.02, "ωB97M-V on a cluster": -0.21}, {"member": "H₂", "r²SCAN+rVV10": -0.01, "HSE06-D3(BJ)": -0.04, "rev-vdW-DF2": -0.02, "RPBE": 0.0, "ωB97M-V on a cluster": -0.03}, {"member": "H₂O", "r²SCAN+rVV10": -0.26, "HSE06-D3(BJ)": -0.24, "rev-vdW-DF2": -0.23, "RPBE": 0.09, "ωB97M-V on a cluster": -0.23}, {"member": "NH₃", "r²SCAN+rVV10": -0.27, "HSE06-D3(BJ)": -0.27, "rev-vdW-DF2": -0.26, "RPBE": 0.12}], "agreement": {"margin": 0.03, "all methods but RPBE and ωB97M-V on a cluster": {"on_each_member's_sign": {"agree": 6, "disagree": 0, "too_close_to_tell": 1}, "on_each_pair's_order": {"agree": 11, "disagree": 2, "too_close_to_tell": 8}}, "all methods": {"on_each_member's_sign": {"agree": 0, "disagree": 4, "too_close_to_tell": 3}, "on_each_pair's_order": {"agree": 4, "disagree": 9, "too_close_to_tell": 8}}, "HSE06-D3(BJ) against r²SCAN+rVV10": {"on_each_member's_sign": {"agree": 6, "disagree": 0, "too_close_to_tell": 1}, "on_each_pair's_order": {"agree": 11, "disagree": 2, "too_close_to_tell": 8}, "mean_difference": -0.0171, "mean_absolute_difference_as_percent_of_the_mean_size": 15.4, "mean_absolute_difference_in_changes_between_members_as_percent_of_their_mean_size": 41.7}, "rev-vdW-DF2 against r²SCAN+rVV10": {"on_each_member's_sign": {"agree": 6, "disagree": 0, "too_close_to_tell": 1}, "on_each_pair's_order": {"agree": 13, "disagree": 0, "too_close_to_tell": 8}, "mean_difference": 0.0, "mean_absolute_difference_as_percent_of_the_mean_size": 9.0, "mean_absolute_difference_in_changes_between_members_as_percent_of_their_mean_size": 26.8}, "RPBE against r²SCAN+rVV10": {"on_each_member's_sign": {"agree": 0, "disagree": 4, "too_close_to_tell": 3}, "on_each_pair's_order": {"agree": 8, "disagree": 4, "too_close_to_tell": 9}, "mean_difference": 0.3, "mean_absolute_difference_as_percent_of_the_mean_size": 134.6, "mean_absolute_difference_in_changes_between_members_as_percent_of_their_mean_size": 109.4}, "ωB97M-V on a cluster against r²SCAN+rVV10": {"on_each_member's_sign": {"agree": 3, "disagree": 0, "too_close_to_tell": 1}, "on_each_pair's_order": {"agree": 3, "disagree": 0, "too_close_to_tell": 3}, "mean_difference": 0.0075, "mean_absolute_difference_as_percent_of_the_mean_size": 12.7, "mean_absolute_difference_in_changes_between_members_as_percent_of_their_mean_size": 24.1}}}, {"quantity": "the reaction energy, in eV", "methods_and_checks": [{"for": ["Br₂"], "about": "Plane-wave PAW DFT on slabs in VASP 6.6.1, with no zero-point terms. A learned potential proposed the structures, r²SCAN+rVV10 converged them, and any other method is a single point on those. Where 17 saddles from the same search were set against experiments, mostly for small molecules on silicon and metals, r²SCAN+rVV10's energy from the gas was off by 0.38 eV on average (70% of their mean size), and too low in 16. Against seven measured activation energies of eliminations from silanes, halodisilanes and germanes in the gas, r²SCAN+rVV10 with zero-point terms was off by 0.18 eV on average (8%), and missed our mark on the changes between like reactions (0.28 eV off, or about 100% of their mean size). On those molecules ωB97M-V (7%) and CCSD(T) (5%) met our marks. The highest step of one atom's removal didn't predict the measured activation energies of eight whole etches of Si and SiO₂, and missed our mark. Three of those, all by halogens or their atoms, had a stage for which no path to a stable product was found, and the other five were off by 0.8 eV on average (about 80%). These checks, and any counts of repeated searches, are from calculations in our DFT code, another code. The quickest 26 of 28 steps that were searched afresh in both codes had the same sort of outcome, though in one a search found only a part of the path. Their r²SCAN+rVV10 barriers and other energies differed by a mean 0.018 eV (under 2%), and by at most 0.05 eV but for two reaction energies (0.13 and 0.28 eV), whose searches probably found different products. The other 2 weren't compared. RPBE has no dispersion term, so can put a state that dispersion binds, as it does a large adsorbed molecule, far too high. The methods' agreement is therefore also counted without it."}, {"for": ["HBr", "HCl", "HF", "H₂", "H₂O", "NH₃"], "about": "Plane-wave PAW DFT on slabs in VASP 6.6.1, with no zero-point terms. A learned potential proposed the structures, r²SCAN+rVV10 converged them, and any other method is a single point on those. Where 17 saddles from the same search were set against experiments, mostly for small molecules on silicon and metals, r²SCAN+rVV10's energy from the gas was off by 0.38 eV on average (70% of their mean size), and too low in 16. Against seven measured activation energies of eliminations from silanes, halodisilanes and germanes in the gas, r²SCAN+rVV10 with zero-point terms was off by 0.18 eV on average (8%), and missed our mark on the changes between like reactions (0.28 eV off, or about 100% of their mean size). On those molecules ωB97M-V (7%) and CCSD(T) (5%) met our marks. The highest step of one atom's removal didn't predict the measured activation energies of eight whole etches of Si and SiO₂, and missed our mark. Three of those, all by halogens or their atoms, had a stage for which no path to a stable product was found, and the other five were off by 0.8 eV on average (about 80%). These checks, and any counts of repeated searches, are from calculations in our DFT code, another code. The quickest 26 of 28 steps that were searched afresh in both codes had the same sort of outcome, though in one a search found only a part of the path. Their r²SCAN+rVV10 barriers and other energies differed by a mean 0.018 eV (under 2%), and by at most 0.05 eV but for two reaction energies (0.13 and 0.28 eV), whose searches probably found different products. The other 2 weren't compared. RPBE has no dispersion term, so can put a state that dispersion binds, as it does a large adsorbed molecule, far too high. The methods' agreement is therefore also counted without it. A value “on a cluster” is a hybrid's on the slab, corrected to the named method on a cluster that is cut from it, and so isn't independent of that hybrid's."}], "members": [{"member": "Br₂", "note": "Its own record lists a doubt. A search for the etchant's first reaction there has a record of its own.", "r²SCAN+rVV10": -2.41, "HSE06-D3(BJ)": -2.49, "rev-vdW-DF2": -2.24, "RPBE": -1.53}, {"member": "HBr", "note": "Its own record lists a doubt.", "r²SCAN+rVV10": -0.72, "HSE06-D3(BJ)": -0.79, "rev-vdW-DF2": -0.69, "RPBE": -0.24, "ωB97M-V on a cluster": -0.78}, {"member": "HCl", "note": "Its own record lists a doubt. It's to the lowest product found. The path's own is -0.57 eV in r²SCAN+rVV10. ", "r²SCAN+rVV10": -0.62, "HSE06-D3(BJ)": -0.64, "rev-vdW-DF2": -0.56, "RPBE": -0.06}, {"member": "HF", "note": "It's to the lowest product found. The path's own is -0.34 eV in r²SCAN+rVV10. ", "r²SCAN+rVV10": -0.45, "HSE06-D3(BJ)": -0.3, "rev-vdW-DF2": -0.35, "RPBE": 0.0}, {"member": "H₂", "r²SCAN+rVV10": 0.02, "HSE06-D3(BJ)": -0.04, "rev-vdW-DF2": 0.08, "RPBE": 0.27, "ωB97M-V on a cluster": -0.09}, {"member": "H₂O", "note": "It's to the lowest product found. The path's own is +0.05 eV in r²SCAN+rVV10. ", "r²SCAN+rVV10": -0.04, "HSE06-D3(BJ)": 0.05, "rev-vdW-DF2": 0.02, "RPBE": 0.47}, {"member": "NH₃", "note": "It's to the lowest product found. The path's own is +0.34 eV in r²SCAN+rVV10.", "r²SCAN+rVV10": 0.28, "HSE06-D3(BJ)": 0.3, "rev-vdW-DF2": 0.3, "RPBE": 0.7}], "agreement": {"margin": 0.03, "all methods but RPBE and ωB97M-V on a cluster": {"on_each_member's_sign": {"agree": 5, "disagree": 2}, "on_each_pair's_order": {"agree": 20, "disagree": 1}}, "all methods": {"on_each_member's_sign": {"agree": 4, "disagree": 2, "too_close_to_tell": 1}, "on_each_pair's_order": {"agree": 20, "disagree": 1}}, "HSE06-D3(BJ) against r²SCAN+rVV10": {"on_each_member's_sign": {"agree": 5, "disagree": 1, "too_close_to_tell": 1}, "on_each_pair's_order": {"agree": 20, "disagree": 1}, "mean_difference": 0.00429, "mean_absolute_difference_as_percent_of_the_mean_size": 10.8, "mean_absolute_difference_in_changes_between_members_as_percent_of_their_mean_size": 10.8}, "rev-vdW-DF2 against r²SCAN+rVV10": {"on_each_member's_sign": {"agree": 5, "disagree": 0, "too_close_to_tell": 2}, "on_each_pair's_order": {"agree": 21, "disagree": 0}, "mean_difference": 0.0714, "mean_absolute_difference_as_percent_of_the_mean_size": 11.0, "mean_absolute_difference_in_changes_between_members_as_percent_of_their_mean_size": 5.8}, "RPBE against r²SCAN+rVV10": {"on_each_member's_sign": {"agree": 4, "disagree": 1, "too_close_to_tell": 2}, "on_each_pair's_order": {"agree": 20, "disagree": 1}, "mean_difference": 0.507, "mean_absolute_difference_as_percent_of_the_mean_size": 78.2, "mean_absolute_difference_in_changes_between_members_as_percent_of_their_mean_size": 22.0}, "ωB97M-V on a cluster against r²SCAN+rVV10": {"on_each_member's_sign": {"agree": 1, "disagree": 0, "too_close_to_tell": 1}, "on_each_pair's_order": {"agree": 1, "disagree": 0}, "mean_difference": -0.085, "mean_absolute_difference_as_percent_of_the_mean_size": 23.0, "mean_absolute_difference_in_changes_between_members_as_percent_of_their_mean_size": 6.8}}}]}